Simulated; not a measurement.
{"formula": "Na3SbS3", "space_group": "P2_13", "property": "infrared spectrum", "method": {"name": "r²SCAN, from the harmonic vibrations at Γ and the Born charges", "program": "dft", "known_error": "In our tests of r²SCAN on 200 measured infrared and Raman lines of 41 crystals, half of the frequencies were within 1.6% and nine in ten within 7%, soft ones worst, but no intensity was compared with a measurement."}, "notes": ["By symmetry, the optical modes are 7A + 7E, seen in Raman spectra alone; and 20T, seen in both Raman and infrared spectra.", "Only a few kinds of bond are examined in naming a mode's motion, so it may also stretch others.", "The lines are at their harmonic, transverse frequencies. Stability away from Γ wasn't calculated. Intensities are areas, averaged over directions and for a mole of the formula as it's written. A relative one has the largest as 100, and is null where symmetry forbids the line. Only the main shares of the kinetic energy are given.", "The values leave out spin–orbit coupling.", "The remaining notes are on the crystal's structure and ground state.", "A real form can lie above another if it is made at high pressure or temperature. DFT can also misrank two forms, as r²SCAN puts rutile above anatase, and hcp Co above bcc.", "The gap in r²SCAN is typically 20 to 30% too narrow, by our tests."], "caution": "Some of these results are doubtful; see the notes after them.", "values": {"infrared_active_lines": 20, "strongest_line_cm-1": 312, "its_intensity_km_per_mol": 443, "total_intensity_km_per_mol": 1911, "highest_polar_longitudinal_frequency_cm-1": 355, "lines": [{"frequency_cm-1": 54, "symmetry": "T", "relative_intensity": 0, "raman_active": true, "kinetic_energy": "Sb 52%, S 34%", "motion": "shifts SbS₃ groups"}, {"frequency_cm-1": 55, "symmetry": "E", "relative_intensity": null, "raman_active": true, "kinetic_energy": "Sb 54%, S 23%, Na 23%"}, {"frequency_cm-1": 67, "symmetry": "T", "relative_intensity": 0, "raman_active": true, "kinetic_energy": "Sb 64%, S 20%, Na 16%", "motion": "shifts SbS₃ groups"}, {"frequency_cm-1": 74, "symmetry": "A", "relative_intensity": null, "raman_active": true, "kinetic_energy": "Sb 58%, S 25%, Na 16%", "motion": "shifts SbS₃ groups"}, {"frequency_cm-1": 80, "symmetry": "E", "relative_intensity": null, "raman_active": true, "kinetic_energy": "S 47%, Na 44%"}, {"frequency_cm-1": 86, "symmetry": "T", "relative_intensity": 3, "raman_active": true, "kinetic_energy": "Na 47%, S 46%"}, {"frequency_cm-1": 92, "symmetry": "A", "relative_intensity": null, "raman_active": true, "kinetic_energy": "Na 84%"}, {"frequency_cm-1": 93, "symmetry": "T", "relative_intensity": 18, "raman_active": true, "kinetic_energy": "S 58%, Na 40%"}, {"frequency_cm-1": 98, "symmetry": "T", "relative_intensity": 23, "raman_active": true, "kinetic_energy": "Na 76%"}, {"frequency_cm-1": 98, "symmetry": "A", "relative_intensity": null, "raman_active": true, "kinetic_energy": "Na 65%, S 26%"}, {"frequency_cm-1": 106, "symmetry": "T", "relative_intensity": 31, "raman_active": true, "kinetic_energy": "Na 90%"}, {"frequency_cm-1": 109, "symmetry": "E", "relative_intensity": null, "raman_active": true, "kinetic_energy": "Na 71%, S 20%"}, {"frequency_cm-1": 110, "symmetry": "T", "relative_intensity": 10, "raman_active": true, "kinetic_energy": "Na 64%, S 20%, Sb 16%"}, {"frequency_cm-1": 116, "symmetry": "T", "relative_intensity": 9, "raman_active": true, "kinetic_energy": "S 52%, Na 35%"}, {"frequency_cm-1": 118, "symmetry": "E", "relative_intensity": null, "raman_active": true, "kinetic_energy": "S 57%, Na 38%"}, {"frequency_cm-1": 128, "symmetry": "T", "relative_intensity": 2, "raman_active": true, "kinetic_energy": "S 42%, Na 40%, Sb 18%"}, {"frequency_cm-1": 135, "symmetry": "T", "relative_intensity": 0, "raman_active": true, "kinetic_energy": "Na 59%, S 40%"}, {"frequency_cm-1": 151, "symmetry": "T", "relative_intensity": 0, "raman_active": true, "kinetic_energy": "Na 64%, S 34%"}, {"frequency_cm-1": 157, "symmetry": "A", "relative_intensity": null, "raman_active": true, "kinetic_energy": "Na 61%, S 39%"}, {"frequency_cm-1": 158, "symmetry": "T", "relative_intensity": 22, "raman_active": true, "kinetic_energy": "Na 87%"}, {"frequency_cm-1": 171, "symmetry": "A", "relative_intensity": null, "raman_active": true, "kinetic_energy": "Na 58%, S 31%"}, {"frequency_cm-1": 173, "symmetry": "T", "relative_intensity": 36, "raman_active": true, "kinetic_energy": "Na 88%"}, {"frequency_cm-1": 179, "symmetry": "E", "relative_intensity": null, "raman_active": true, "kinetic_energy": "Na 88%"}, {"frequency_cm-1": 182, "symmetry": "T", "relative_intensity": 5, "raman_active": true, "kinetic_energy": "Na 68%, S 31%"}, {"frequency_cm-1": 192, "symmetry": "T", "relative_intensity": 73, "raman_active": true, "kinetic_energy": "S 67%, Na 30%", "motion": "bends SbS₃ groups"}, {"frequency_cm-1": 192, "symmetry": "E", "relative_intensity": null, "raman_active": true, "kinetic_energy": "S 64%, Na 35%", "motion": "bends SbS₃ groups"}, {"frequency_cm-1": 199, "symmetry": "A", "relative_intensity": null, "raman_active": true, "kinetic_energy": "S 79%, Na 15%", "motion": "bends SbS₃ groups"}, {"frequency_cm-1": 203, "symmetry": "T", "relative_intensity": 5, "raman_active": true, "kinetic_energy": "S 84%", "motion": "bends SbS₃ groups"}, {"frequency_cm-1": 213, "symmetry": "T", "relative_intensity": 0, "raman_active": true, "kinetic_energy": "S 54%, Na 37%"}, {"frequency_cm-1": 306, "symmetry": "E", "relative_intensity": null, "raman_active": true, "kinetic_energy": "S 76%, Sb 22%", "motion": "stretches Sb–S antisymmetrically"}, {"frequency_cm-1": 312, "symmetry": "T", "relative_intensity": 100, "raman_active": true, "kinetic_energy": "S 78%, Sb 21%", "motion": "stretches Sb–S antisymmetrically"}, {"frequency_cm-1": 316, "symmetry": "T", "relative_intensity": 94, "raman_active": true, "kinetic_energy": "S 78%, Sb 19%", "motion": "stretches Sb–S antisymmetrically"}, {"frequency_cm-1": 332, "symmetry": "A", "relative_intensity": null, "raman_active": true, "kinetic_energy": "S 87%", "motion": "stretches Sb–S symmetrically"}, {"frequency_cm-1": 349, "symmetry": "T", "relative_intensity": 2, "raman_active": true, "kinetic_energy": "S 85%", "motion": "stretches Sb–S symmetrically"}]}, "structure": {"cell": {"a": 8.661}, "sites": [["Na", "4a", 0.0603, 0.0603, 0.0603], ["Na", "4a", 0.5691, 0.5691, 0.5691], ["Na", "4a", 0.8261, 0.8261, 0.8261], ["Sb", "4a", 0.2843, 0.2843, 0.2843], ["S", "12b", 0.0146, 0.2496, 0.3574]], "relaxed_in": "r²SCAN", "starting_structure": "a calculated one from the Materials Project"}, "ground_state": {"method": "r²SCAN", "program": "dft", "energy_above_hull_meV_per_atom": 8, "magnetic_order": "none"}, "notes_on_the_results": {"notes": ["The second strongest line, at 316 cm⁻¹, is 94% as strong as the strongest, so a small error could make them change places.", "The Born charges, as means over directions and each element's atoms, are 1.17 for Na, 2.31 for Sb and −1.94 for S. A line's dipole needn't follow from the mean Born charges, since their principal values run from 0.69 to 1.48 for Na and from −3.13 to −1.30 for S. A flat surface's strongest phonon polariton, at which the permittivity is −1, lies at 343 cm⁻¹.", "The remaining notes are on the crystal's structure and ground state.", "The crystal lies 8 meV per atom above another structure of this formula, one built by analogy with a form of Na₃SbO₃, in space group I-43m."]}, "run_times": {"this_property": ["r²SCAN DFPT Γ-point phonons, permittivity and Born charges with their ground state (28 atoms, 32 k-points, further k-points of its own for the field's response): 62 s on 16 vCPUs (AMD EPYC)."]}}